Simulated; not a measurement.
{"material": "amorphous As₄₀Te₃₄Se₂₆", "nominal_atomic_percent": {"As": 40.0, "Se": 26.0, "Te": 34.0}, "how_its_cells_were_made": "A learned potential (a NEP) cooled 6 melts of about 100 atoms (starting temperature 1200 K) at 0.7 K/ps, under 0.3 GPa, and another, PET-MAD, annealed them. VASP, in r²SCAN+rVV10 without spin, then relaxed each glass's atoms and volume at 0 K. The melts were cooled under a load, which was chosen to bring six trial glasses near their measured densities. So fast a quench leaves more disorder than a real glass has, and the composition may really crystallise or unmix.", "cell": "Number 5 of 5. One cell's values scatter about the glass's.", "atoms_in_the_cell": {"As": 40, "Se": 26, "Te": 34}, "structure": {"method": "A learned potential's quench, last relaxed in r²SCAN+rVV10 by our DFT code.", "cubic_cell_side_angstrom": 14.566, "positions_angstrom": {"As": [[7.73, 3.21, 5.61], [9.34, 4.48, 2.19], [10.38, 1.22, 7.71], [13.05, 4.95, 2.46], [7.63, 5.99, 3.17], [7.75, 1.96, 10.09], [10.17, 11.44, 2.55], [11.95, 6.59, 13.25], [5.66, 4.57, 2.7], [13.91, 0.99, 8.02], [8.06, 12.23, 9.8], [12.24, 4.56, 6.62], [2.85, 12.28, 12.58], [5.67, 2.74, 4.4], [7.35, 3.77, 13.39], [12.45, 1.32, 12.82], [3.29, 11.42, 3.26], [7.7, 8.53, 7.82], [0.93, 2.93, 4.45], [2.02, 4.88, 0.86], [9.11, 12.72, 13.69], [5.05, 10.52, 0.1], [4.33, 13.75, 3.21], [0.4, 8.73, 8.43], [12.98, 8.27, 7.02], [3.24, 6.9, 1.7], [0.09, 7.64, 10.66], [9.48, 9.62, 6.36], [8.56, 10.44, 13.04], [0.99, 4.01, 12.3], [5.22, 4.93, 12.8], [12.75, 11.99, 6.84], [9.12, 2.48, 3.64], [11.92, 0.61, 9.55], [1.76, 0.85, 1.24], [6.92, 5.15, 8.62], [0.52, 9.47, 13.23], [11.99, 14.34, 1.33], [7.19, 6.32, 10.75], [6.61, 11.86, 6.11]], "Se": [[4.73, 9.71, 2.35], [12.18, 0.65, 6.27], [14.22, 3.45, 7.4], [9.66, 6.91, 13.75], [11.84, 10.03, 8.18], [5.77, 3.25, 9.57], [2.71, 2.36, 2.88], [3.85, 10.59, 5.45], [11.01, 5.46, 3.63], [11.58, 2.53, 10.91], [14.42, 6.07, 4.13], [7.37, 10.0, 0.56], [12.7, 7.85, 0.61], [8.75, 4.6, 11.56], [4.12, 6.06, 3.77], [14.21, 12.81, 8.51], [8.72, 8.06, 9.98], [3.82, 14.18, 0.88], [2.24, 10.16, 11.6], [13.44, 2.61, 3.24], [11.81, 6.47, 8.12], [1.3, 6.13, 13.47], [7.97, 5.59, 5.47], [10.38, 3.66, 7.86], [5.02, 6.48, 8.05], [11.32, 12.07, 0.44]], "Te": [[1.03, 7.91, 2.78], [9.21, 12.22, 6.75], [0.6, 13.67, 2.91], [7.34, 9.77, 4.7], [6.06, 6.74, 14.5], [7.37, 1.4, 1.96], [4.33, 8.5, 13.1], [1.13, 11.11, 0.57], [10.71, 13.84, 3.57], [3.85, 3.28, 14.33], [14.56, 10.87, 5.24], [2.06, 11.84, 6.99], [0.65, 0.91, 11.05], [0.47, 13.37, 13.18], [2.79, 5.61, 9.35], [12.15, 8.41, 11.16], [10.29, 8.49, 1.29], [10.31, 13.14, 11.38], [3.89, 3.39, 6.27], [13.61, 3.36, 13.93], [10.45, 1.45, 0.03], [3.39, 1.05, 11.37], [1.74, 6.88, 7.16], [3.4, 0.74, 6.71], [11.9, 9.84, 3.61], [14.3, 5.1, 10.18], [6.6, 11.94, 12.05], [13.18, 10.92, 12.12], [6.8, 14.35, 8.8], [3.61, 13.12, 10.19], [6.95, 1.29, 12.51], [6.04, 10.55, 8.38], [0.91, 0.38, 5.39], [6.92, 13.39, 2.93]]}}, "density": {"method": "The volume that VASP's r²SCAN+rVV10 gave after the learned potential's quench.", "known_error": "It was about 4% under the measured density in 32 chalcogenide glasses and films.", "g_per_cm3": 5.05}, "thermal_conductivity": {"method": "Calculated by the harmonic theory of Allen and Feldman, in r²SCAN+rVV10 without spin, by our plane-wave PAW DFT code. That relaxed the cell's atoms again at its volume, to 0.003 eV/Å, and found its force constants by perturbation theory, at 300 eV and Γ. They were interpolated to 4×4×4 wavevectors, with the long-ranged forces of the Born charges. A mode's diffusivity sums its couplings to the others by the heat flux, and we gave that sum's delta function a Gaussian's standard deviation of 0.33 meV, which is four spacings of the lower half of the modes. The modes have Bose–Einstein statistics, and the structure is frozen at every temperature. Anharmonicity, the long free paths of sound waves, any electrons' heat and a film's interfaces are left out.", "known_error": "It usually reads low, and it failed its check on changes. For about 35 chalcogenide glasses and films at room temperature, it gave a median of about 0.75 of the measured value, and 0.6 to 1.15 for eight in ten. Most bulk selenides read about 0.7, as did Ge₂Sb₂Te₅, the best-measured film, while one laboratory's films and two Te-rich glasses mostly read high. It followed the changes among bulk Ge–Ga–Se glasses, but among like tellurides it did worse than assuming none. Other temperatures are unchecked, and many such glasses soften or crystallise below 600 K.", "cautions": ["Some of these results are doubtful; see the notes after them."], "at_300_k_w_per_m_k": 0.145, "along_x_y_and_z_at_300_k_w_per_m_k": [0.151, 0.142, 0.142], "by_temperature_w_per_m_k": {"100 K": 0.135, "150 K": 0.141, "200 K": 0.144, "250 K": 0.145, "300 K": 0.145, "400 K": 0.146, "500 K": 0.146, "600 K": 0.147}, "notes_on_the_results": {"cautions": ["In this cell, some interpolated modes away from Γ are imaginary, and are left out."]}}, "dielectric_response": {"method": "Perturbation theory in r²SCAN+rVV10 by our DFT code, on one shifted k-point, with the ions' part from the harmonic modes at Γ. One soft mode can dominate that part in a cell.", "known_error": "These weren't checked against measurements, and defect levels in a quenched cell's gap can inflate them. In 99 chalcogenide cells the electronic constant was a median 6% above that of a method in VASP, and the static one 9%. In this cell, the program warned that the k-points may be too few for this response.", "electronic_dielectric_constant": 13.4, "static_dielectric_constant": 25.0, "mean_born_charges_e": {"As": 1.37, "Se": -1.47, "Te": -0.49}}, "notes_on_the_results": {"remarks": ["One melt gave no relaxation. The relaxation stalled."]}, "run_times": ["r²SCAN+rVV10 relaxation, perturbation theory with a field and Allen–Feldman sums in our DFT code (100 atoms): 1,397 s on 16 vCPUs (AMD EPYC)."]}